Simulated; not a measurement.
{"formula": "Sr4Ga3Al", "space_group": "Pmm2", "property": "optical response and colour of a metal", "method": {"name": "r²SCAN", "program": "dft", "known_error": "In our tests on 21 metals, its reflectance near 633 nm missed the measured one by 4 percentage points in the median, but by 19 to 28 in copper, TiN and AuAl₂, and in an earlier test by 38 in VN."}, "notes": ["The spectrum is that of independent particles, without local fields or spin–orbit coupling. The free electrons' damping isn't calculated, but taken as 0.1 eV. The transitions between bands are smeared by 0.1 eV, and their lifetimes, which would smooth peaks and dips, are left out.", "A reflectance is a flat surface's at normal incidence, and the colour is that of its mirror reflection in daylight. They and ε are means over polarisations. The film is free-standing and has that mean ε, and the sunlight is AM1.5G. The sphere is far smaller than the wavelength, and a value for a range is a mean over photon energy.", "The lowest plasmon is taken as the first energy at which ε₁ rises through zero with an ε₂ under 2, or under 5 if that zero is sharp. The strongest peak of energy loss can lie far higher. Over 8 eV ε₁ often grazes zero, so the plasmon can be many eV wide, and another zero could have counted. Its energy hasn't been tested against measurement."], "structure": {"cell": {"a": 4.449, "b": 4.852, "c": 11.795}, "sites": [["Sr", "1a", 0, 0, 0], ["Sr", "1b", 0, 0.5, 0.4982], ["Sr", "1c", 0.5, 0, 0.7113], ["Sr", "1d", 0.5, 0.5, 0.2196], ["Ga", "1a", 0, 0, 0.302], ["Ga", "1b", 0, 0.5, 0.7963], ["Ga", "1c", 0.5, 0, 0.4153], ["Al", "1d", 0.5, 0.5, 0.9107]], "relaxed_in": "r²SCAN", "starting_structure": "a calculated one from the Alexandria database"}, "values": {"unscreened_plasma_energy_of_free_electrons_eV": 2.84, "least_unscreened_plasma_energy_over_polarisations_eV": 1.95, "polarisation_of_plasmon_and_onset": "along a", "lowest_plasmon_eV": 10.47, "interband_onset_eV": null, "reflectance_percent": {"450 nm": 42, "550 nm": 44, "633 nm": 43, "650 nm": 44}, "permittivity_at_633_nm": {"ε1": -0.12, "ε2": 11}, "interband_ε2": {"0.5 eV": 23, "0.75 eV": 17, "1 eV": 15, "1.25 eV": 19, "1.5 eV": 16, "2 eV": 11, "3 eV": 6.6, "5 eV": 5.3}, "plasmonic_quality_−ε1/ε2_at_633_nm": 0.01, "colour_CIELAB": {"L*": 72, "a*": -2, "b*": 2, "C*": 3}, "sunlight_absorbed_by_an_opaque_piece_percent": 52, "daylight_through_a_10_nm_film_percent": 38, "width_of_hyperbolic_range_eV": 0.0, "absorption_of_a_small_sphere_in_water_um2_per_um3": {"400 to 700 nm": 23, "700 to 1350 nm": 8.1}, "mean_interband_ε2_from_800_to_2500_nm": 18}, "ground_state": {"method": "r²SCAN", "program": "dft", "energy_above_hull_meV_per_atom": 34, "magnetic_order": "none"}, "notes_on_the_results": {"notes": ["The free electrons' plasma energy is 2.84 eV (3.5 along a, 2.9 along b and 2.0 along c). The plasmon is given for light polarised along a, where the crystal conducts best. That polarisation's ε₁ first rises through zero at 0.70 eV, but with an ε₂ of 24 that is too damped to count as a plasmon. The lowest zero that is sharp, or has little loss, is the plasmon at 10.47 eV.", "Up to 8 eV, the mean ε₂ of the transitions between bands has a local peak of 20 at 1.3 eV. For light polarised along a, the ε₂ of the transitions between bands is already over 1 at 0.3 eV, the lowest energy that is looked at, so no onset is given. A clear window, in which it stays under 1 just above the plasmon, is looked for only where the plasmon lies under 5 eV.", "At 633 nm, by axis, ε is −0.74 + 12i along a, 3.7 + 6.9i along b and −3.3 + 15i along c. Depending on the polarisation, it reflects 47% along a, 29% along b and 54% along c, a contrast of 24 points by the unrounded values.", "The absorption of a small sphere of it in water has no strong, clear peak between 0.5 and 5 eV, but rises to 94 μm² per μm³ by 5 eV. The sphere's plasmon needs ε₁ near −3.5 and a small ε₂.", "From 1.21 eV to 4.95 eV, ε₁ is negative for one polarisation and positive for another, and that is the widest of several such stretches. But to count as hyperbolic it has to be larger in size than ε₂ in both, and no such range is 0.05 eV wide. Within that stretch it comes nearest at 3.16 eV, where ε is −4.9 + 6.0i along a, 4.1 + 5.6i along b and −0.21 + 7.2i along c."]}, "run_times": {"this_property": ["r²SCAN single point with independent-particle optics (8 atoms, 240 k-points, 120-point k-mesh for the optics, 132 bands, k·p interpolation between the k-points): 96 s on 4 vCPUs (AMD EPYC)."]}}